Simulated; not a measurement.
{"formula": "Sr5Ge2N6", "space_group": "C2/c", "property": "spin–orbit splittings at the band edges", "method": {"name": "r²SCAN with spin–orbit coupling", "program": "dft", "known_error": "In our tests on 11 semiconductors with no atom heavier than tellurium, r²SCAN's split-off energies were typically 5% under the measured ones (in Carrier and Wei, arXiv:cond-mat/0403409), while its gaps are usually too narrow, and its spin splittings have had only one test against measurement (Sakano et al., arXiv:1205.3005)."}, "notes": ["The bands, and so the gap, were made self-consistent with spin–orbit coupling, with no atom moved.", "The crystal has an inversion, which with time reversal keeps every level twofold, so no band's spins are split.", "Coordinates of k are in the reciprocal axes of the conventional cell.", "The remaining notes are on the crystal's structure and ground state.", "The gap in r²SCAN is typically 20 to 30% too narrow, by our tests."], "values": {"r²SCAN_gap_without_the_coupling_eV": 1.86, "r²SCAN_gap_with_the_coupling_eV": 1.86, "valence_top_at": "near k = (1, 0.06, 0)", "conduction_bottom_at": "Γ", "valence_spin_splitting_meV": 0, "valence_spin_splitting_coefficient_α_eV_Å": 0, "conduction_spin_splitting_meV": 0, "conduction_spin_splitting_coefficient_α_eV_Å": 0}, "structure": {"cell": {"a": 10.381, "b": 6.556, "c": 13.561, "beta": 100.17}, "sites": [["Sr", "4e", 0, 0.1215, 0.25], ["Sr", "8f", 0.0581, 0.2344, 0.9968], ["Sr", "8f", 0.1553, 0.4122, 0.7155], ["Ge", "8f", 0.223, 0.3746, 0.4239], ["N", "8f", 0.0564, 0.4613, 0.373], ["N", "8f", 0.1484, 0.0435, 0.6483], ["N", "8f", 0.2169, 0.0744, 0.4364]], "relaxed_in": "r²SCAN", "starting_structure": "a calculated one from the Materials Project"}, "ground_state": {"method": "r²SCAN", "program": "dft", "energy_above_hull_meV_per_atom": 0, "magnetic_order": "none"}, "notes_on_the_results": {"notes": ["Without the coupling, neither edge is a threefold level that lies clear of the other bands, so no split-off energy is given."]}, "run_times": {"this_property": ["r²SCAN+SOC single point with band energies (26 atoms, 24 k-points, with a search for the band edges over many further k-points): 25 s on 16 vCPUs (AMD EPYC)."]}}